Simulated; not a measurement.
{"material": "amorphous Ba₀.₆Ga₀.₄O₁.₂ on 4H-SiC", "family": "amorphous insulators on GaN and silicon carbide", "design": {"channel": "4H-SiC", "host": "Ba", "guest": "Ga", "share": 0.4, "nitrogen": 0}, "what": "one periodic stack of amorphous Ba₀.₆Ga₀.₄O₁.₂ and 4H-SiC(0001), with two interfaces", "formula": "Ba27Ga18C120H24O66Si120", "method": "Quenched from the melt with the learned potential PET-MAD, and partly relaxed in r²SCAN with the channel's inner planes held. The barriers use this stack's line-up, HSE06 edges for the channel, and dielectric-dependent PBE0 edges for the vibrating glass. The channel is two mirrored halves, whose backs are capped with hydrogen and face each other across a gap.", "check_against_measurements": {"summary": "Barriers for holes were compared with 18 photoemission values from three groups, mostly of simple oxides on GaN. A change of insulator within one group's values was 0.63 eV off, against 1.03 eV for predicting no change, but among the metal oxides alone it was hardly better than predicting no change. Barriers for electrons failed the same check (1.6 eV off, no better than no change), and oxynitrides, the interface's own dipole and the other properties are unchecked.", "properties": {"barrier for holes": {"bar": "missed, with an error in a change of 0.63 eV, where 0.5 was allowed and predicting no change gives 1.03", "least_change_taken_as_resolved": "0.65 eV"}}, "failed": {"barrier for electrons": "an error in a change of 1.63 eV, against a bar of 0.50 and 1.60 for predicting no change"}}, "known_limit": "Against 12 measured cases on GaN and SiC, ten of this method's conduction edges were within about 0.8 eV, as often high as low. MgO's was about 3 eV too low, and that of an oxide of Al and Ti 1.5 eV too high. So a change in the barrier for electrons between insulators was no better than predicting none.", "caveats": ["By our own rule, a cell is partly crystallised if its cations' strongest Bragg peak is over half a perfect crystal's. Glassy ones have 0.15 to 0.4 of it, and some lie between.", "The hybrid's gaps of these glasses can miss those of real films by about 2 eV either way. Silica's is 9.9 eV against a measured 8.9 (Afanas'ev and Stesmans, 2000), and MgO's barriers on GaN are 2.3 eV for holes and 0.1 for electrons, against a measured 1.2 and 2.8 (Supardan and colleagues, 2019)."], "quench_ps": 13.8, "partly_crystallised": false, "strongest_bragg_peak_of_the_cations": 0.208, "barriers_ev": {"electrons": -0.518, "holes": 2.257}, "r2scan_gap_at_one_k_point_ev": 1.904, "largest_force_left_ev_angstrom": 0.091, "structure_from_learned_potential": {"lattice_angstrom": [[9.228, 5.328, 0.0], [-9.228, 5.328, 0.0], [0.0, 0.0, 49.744]], "sites_fractional": [["Si", 0.0004, 0.5035, 0.5399], ["Si", 0.1603, 0.8336, 0.554], ["Si", 0.0035, 0.0082, 0.5514], ["Si", 0.1714, 0.3428, 0.5501], ["Si", 0.33, 0.6677, 0.5522], ["Si", 0.3352, 0.1715, 0.5527], ["Si", 0.4992, 0.5051, 0.5511], ["Si", 0.6713, 0.8367, 0.5534], ["Si", 0.5016, 0.9997, 0.5535], ["Si", 0.6715, 0.3291, 0.5518], ["Si", 0.8289, 0.6629, 0.5518], ["Si", 0.8378, 0.1727, 0.5519], ["C", 0.1668, 0.6727, 0.5379], ["C", 0.3317, 0.0005, 0.5407], ["C", 0.1703, 0.1729, 0.5385], ["C", 0.3339, 0.5052, 0.5375], ["C", 0.5007, 0.8332, 0.5399], ["C", 0.5035, 0.3354, 0.5396], ["C", 0.6677, 0.6696, 0.5386], ["C", 0.8359, 0.0045, 0.5391], ["C", 0.6676, 0.1639, 0.5384], ["C", 0.8314, 0.4996, 0.5371], ["C", 0.9973, 0.8353, 0.5396], ["C", 0.0027, 0.3368, 0.537], ["Si", 0.1684, 0.6696, 0.4995], ["Si", 0.333, 0.0004, 0.5017], ["Si", 0.1679, 0.1676, 0.5005], ["Si", 0.3341, 0.5013, 0.5002], ["Si", 0.5008, 0.8333, 0.5015], ["Si", 0.5001, 0.3329, 0.5012], ["Si", 0.6669, 0.668, 0.5008], ["Si", 0.8328, 1.0, 0.501], ["Si", 0.6658, 0.1649, 0.5008], ["Si", 0.8313, 0.4998, 0.4991], ["Si", 0.9995, 0.8343, 0.5012], ["Si", 0.0002, 0.3323, 0.499], ["C", 0.1667, 0.5, 0.4877], ["C", 0.3333, 0.8333, 0.4877], ["C", 0.1667, 1.0, 0.4877], ["C", 0.3333, 0.3333, 0.4877], ["C", 0.5, 0.6667, 0.4877], ["C", 0.5, 0.1667, 0.4877], ["C", 0.6667, 0.5, 0.4877], ["C", 0.8333, 0.8333, 0.4877], ["C", 0.6667, 1.0, 0.4877], ["C", 0.8333, 0.3333, 0.4877], ["C", 0.0, 0.6667, 0.4877], ["C", 0.0, 0.1667, 0.4877], ["Si", 0.1667, 0.5, 0.4497], ["Si", 0.3333, 0.8333, 0.4497], ["Si", 0.1667, 1.0, 0.4497], ["Si", 0.3333, 0.3333, 0.4497], ["Si", 0.5, 0.6667, 0.4497], ["Si", 0.5, 0.1667, 0.4497], ["Si", 0.6667, 0.5, 0.4497], ["Si", 0.8333, 0.8333, 0.4497], ["Si", 0.6667, 1.0, 0.4497], ["Si", 0.8333, 0.3333, 0.4497], ["Si", 0.0, 0.6667, 0.4497], ["Si", 0.0, 0.1667, 0.4497], ["C", 0.1667, 0.6667, 0.437], ["C", 0.3333, 0.0, 0.437], ["C", 0.1667, 0.1667, 0.437], ["C", 0.3333, 0.5, 0.437], ["C", 0.5, 0.8333, 0.437], ["C", 0.5, 0.3333, 0.437], ["C", 0.6667, 0.6667, 0.437], ["C", 0.8333, 0.0, 0.437], ["C", 0.6667, 0.1667, 0.437], ["C", 0.8333, 0.5, 0.437], ["C", 0.0, 0.8333, 0.437], ["C", 0.0, 0.3333, 0.437], ["Si", 0.1667, 0.6667, 0.399], ["Si", 0.3333, 0.0, 0.399], ["Si", 0.1667, 0.1667, 0.399], ["Si", 0.3333, 0.5, 0.399], ["Si", 0.5, 0.8333, 0.399], ["Si", 0.5, 0.3333, 0.399], ["Si", 0.6667, 0.6667, 0.399], ["Si", 0.8333, 0.0, 0.399], ["Si", 0.6667, 0.1667, 0.399], ["Si", 0.8333, 0.5, 0.399], ["Si", 0.0, 0.8333, 0.399], ["Si", 0.0, 0.3333, 0.399], ["C", 1.0, 0.5, 0.3865], ["C", 0.1667, 0.8333, 0.3865], ["C", 0.0, 0.0, 0.3865], ["C", 0.1667, 0.3333, 0.3865], ["C", 0.3333, 0.6667, 0.3865], ["C", 0.3333, 0.1667, 0.3865], ["C", 0.5, 0.5, 0.3865], ["C", 0.6667, 0.8333, 0.3865], ["C", 0.5, 1.0, 0.3865], ["C", 0.6667, 0.3333, 0.3865], ["C", 0.8333, 0.6667, 0.3865], ["C", 0.8333, 0.1667, 0.3865], ["Si", 1.0, 0.5, 0.3484], ["Si", 0.1667, 0.8333, 0.3484], ["Si", 0.0, 0.0, 0.3484], ["Si", 0.1667, 0.3333, 0.3484], ["Si", 0.3333, 0.6667, 0.3484], ["Si", 0.3333, 0.1667, 0.3484], ["Si", 0.5, 0.5, 0.3484], ["Si", 0.6667, 0.8333, 0.3484], ["Si", 0.5, 1.0, 0.3484], ["Si", 0.6667, 0.3333, 0.3484], ["Si", 0.8333, 0.6667, 0.3484], ["Si", 0.8333, 0.1667, 0.3484], ["C", 0.1667, 0.6667, 0.3358], ["C", 0.3333, 0.0, 0.3358], ["C", 0.1667, 0.1667, 0.3358], ["C", 0.3333, 0.5, 0.3358], ["C", 0.5, 0.8333, 0.3358], ["C", 0.5, 0.3333, 0.3358], ["C", 0.6667, 0.6667, 0.3358], ["C", 0.8333, 0.0, 0.3358], ["C", 0.6667, 0.1667, 0.3358], ["C", 0.8333, 0.5, 0.3358], ["C", 0.0, 0.8333, 0.3358], ["C", 0.0, 0.3333, 0.3358], ["H", 0.1667, 0.6667, 0.3142], ["H", 0.3333, 0.0, 0.3142], ["H", 0.1667, 0.1667, 0.3142], ["H", 0.3333, 0.5, 0.3142], ["H", 0.5, 0.8333, 0.3142], ["H", 0.5, 0.3333, 0.3142], ["H", 0.6667, 0.6667, 0.3142], ["H", 0.8333, 0.0, 0.3142], ["H", 0.6667, 0.1667, 0.3142], ["H", 0.8333, 0.5, 0.3142], ["H", 0.0, 0.8333, 0.3142], ["H", 0.0, 0.3333, 0.3142], ["Si", 0.998, 0.5004, 0.0], ["Si", 0.1669, 0.8369, 0.9999], ["Si", 0.9998, 0.0047, 0.9989], ["Si", 0.1674, 0.3346, 0.9989], ["Si", 0.3327, 0.6667, 0.9998], ["Si", 0.3344, 0.1687, 0.0007], ["Si", 0.5006, 0.5014, 0.9999], ["Si", 0.6644, 0.8304, 0.9996], ["Si", 0.4977, 0.999, 0.9997], ["Si", 0.6674, 0.3352, 0.0012], ["Si", 0.8333, 0.6692, 0.9989], ["Si", 0.8286, 0.1622, 0.0013], ["C", 0.1658, 0.6678, 0.0126], ["C", 0.3334, 0.0012, 0.0126], ["C", 0.1666, 0.1685, 0.0126], ["C", 0.3329, 0.5008, 0.0125], ["C", 0.4993, 0.8336, 0.0121], ["C", 0.5006, 0.3353, 0.0131], ["C", 0.6669, 0.6667, 0.0125], ["C", 0.8313, 0.9978, 0.0128], ["C", 0.6641, 0.1656, 0.0132], ["C", 0.8338, 0.5033, 0.0126], ["C", 0.9996, 0.8365, 0.0117], ["C", 0.9983, 0.3322, 0.0117], ["Si", 0.1665, 0.6668, 0.0505], ["Si", 0.3334, 0.0001, 0.0506], ["Si", 0.1665, 0.167, 0.0504], ["Si", 0.3332, 0.5, 0.0504], ["Si", 0.4999, 0.8334, 0.0504], ["Si", 0.5, 0.3339, 0.0508], ["Si", 0.6668, 0.6666, 0.0504], ["Si", 0.833, 0.9993, 0.0506], ["Si", 0.6659, 0.1661, 0.0509], ["Si", 0.8336, 0.5011, 0.0506], ["Si", 0.9998, 0.834, 0.0501], ["Si", 0.0001, 0.3333, 0.0503], ["C", 0.1667, 0.5, 0.0632], ["C", 0.3333, 0.8333, 0.0632], ["C", 0.1667, 1.0, 0.0632], ["C", 0.3333, 0.3333, 0.0632], ["C", 0.5, 0.6667, 0.0632], ["C", 0.5, 0.1667, 0.0632], ["C", 0.6667, 0.5, 0.0632], ["C", 0.8333, 0.8333, 0.0632], ["C", 0.6667, 1.0, 0.0632], ["C", 0.8333, 0.3333, 0.0632], ["C", 0.0, 0.6667, 0.0632], ["C", 0.0, 0.1667, 0.0632], ["Si", 0.1667, 0.5, 0.1012], ["Si", 0.3333, 0.8333, 0.1012], ["Si", 0.1667, 1.0, 0.1012], ["Si", 0.3333, 0.3333, 0.1012], ["Si", 0.5, 0.6667, 0.1012], ["Si", 0.5, 0.1667, 0.1012], ["Si", 0.6667, 0.5, 0.1012], ["Si", 0.8333, 0.8333, 0.1012], ["Si", 0.6667, 1.0, 0.1012], ["Si", 0.8333, 0.3333, 0.1012], ["Si", 0.0, 0.6667, 0.1012], ["Si", 0.0, 0.1667, 0.1012], ["C", 0.1667, 0.6667, 0.1139], ["C", 0.3333, 0.0, 0.1139], ["C", 0.1667, 0.1667, 0.1139], ["C", 0.3333, 0.5, 0.1139], ["C", 0.5, 0.8333, 0.1139], ["C", 0.5, 0.3333, 0.1139], ["C", 0.6667, 0.6667, 0.1139], ["C", 0.8333, 0.0, 0.1139], ["C", 0.6667, 0.1667, 0.1139], ["C", 0.8333, 0.5, 0.1139], ["C", 0.0, 0.8333, 0.1139], ["C", 0.0, 0.3333, 0.1139], ["Si", 0.1667, 0.6667, 0.1519], ["Si", 0.3333, 0.0, 0.1519], ["Si", 0.1667, 0.1667, 0.1519], ["Si", 0.3333, 0.5, 0.1519], ["Si", 0.5, 0.8333, 0.1519], ["Si", 0.5, 0.3333, 0.1519], ["Si", 0.6667, 0.6667, 0.1519], ["Si", 0.8333, 0.0, 0.1519], ["Si", 0.6667, 0.1667, 0.1519], ["Si", 0.8333, 0.5, 0.1519], ["Si", 0.0, 0.8333, 0.1519], ["Si", 0.0, 0.3333, 0.1519], ["C", 1.0, 0.5, 0.1644], ["C", 0.1667, 0.8333, 0.1644], ["C", 0.0, 0.0, 0.1644], ["C", 0.1667, 0.3333, 0.1644], ["C", 0.3333, 0.6667, 0.1644], ["C", 0.3333, 0.1667, 0.1644], ["C", 0.5, 0.5, 0.1644], ["C", 0.6667, 0.8333, 0.1644], ["C", 0.5, 1.0, 0.1644], ["C", 0.6667, 0.3333, 0.1644], ["C", 0.8333, 0.6667, 0.1644], ["C", 0.8333, 0.1667, 0.1644], ["Si", 1.0, 0.5, 0.2025], ["Si", 0.1667, 0.8333, 0.2025], ["Si", 0.0, 0.0, 0.2025], ["Si", 0.1667, 0.3333, 0.2025], ["Si", 0.3333, 0.6667, 0.2025], ["Si", 0.3333, 0.1667, 0.2025], ["Si", 0.5, 0.5, 0.2025], ["Si", 0.6667, 0.8333, 0.2025], ["Si", 0.5, 1.0, 0.2025], ["Si", 0.6667, 0.3333, 0.2025], ["Si", 0.8333, 0.6667, 0.2025], ["Si", 0.8333, 0.1667, 0.2025], ["C", 0.1667, 0.6667, 0.2151], ["C", 0.3333, 0.0, 0.2151], ["C", 0.1667, 0.1667, 0.2151], ["C", 0.3333, 0.5, 0.2151], ["C", 0.5, 0.8333, 0.2151], ["C", 0.5, 0.3333, 0.2151], ["C", 0.6667, 0.6667, 0.2151], ["C", 0.8333, 0.0, 0.2151], ["C", 0.6667, 0.1667, 0.2151], ["C", 0.8333, 0.5, 0.2151], ["C", 0.0, 0.8333, 0.2151], ["C", 0.0, 0.3333, 0.2151], ["H", 0.1667, 0.6667, 0.2367], ["H", 0.3333, 0.0, 0.2367], ["H", 0.1667, 0.1667, 0.2367], ["H", 0.3333, 0.5, 0.2367], ["H", 0.5, 0.8333, 0.2367], ["H", 0.5, 0.3333, 0.2367], ["H", 0.6667, 0.6667, 0.2367], ["H", 0.8333, 0.0, 0.2367], ["H", 0.6667, 0.1667, 0.2367], ["H", 0.8333, 0.5, 0.2367], ["H", 0.0, 0.8333, 0.2367], ["H", 0.0, 0.3333, 0.2367], ["O", 0.2021, 0.5347, 0.6476], ["O", 0.5016, 0.0052, 0.9662], ["Ba", 0.2986, 0.9421, 0.718], ["Ga", 0.8031, 0.4577, 0.8418], ["Ba", 0.9033, 0.8233, 0.6159], ["O", 0.4461, 0.9245, 0.8847], ["Ga", 0.9402, 0.302, 0.7018], ["O", 0.9946, 0.015, 0.9663], ["Ga", 0.3763, 0.4738, 0.7766], ["Ba", 0.7592, 0.1488, 0.8788], ["Ba", 0.8553, 0.7892, 0.8755], ["Ba", 0.3297, 0.9745, 0.6216], ["O", 0.811, 0.9051, 0.9212], ["O", 0.5352, 0.4668, 0.7644], ["O", 0.064, 0.8611, 0.8402], ["O", 0.2247, 0.7186, 0.755], ["O", 0.1043, 0.3011, 0.6903], ["Ba", 0.5035, 0.8426, 0.8408], ["O", 0.6393, 0.3988, 0.696], ["O", 0.7986, 0.9126, 0.6526], ["O", 0.1742, 0.8381, 0.9669], ["O", 0.1781, 0.3364, 0.966], ["O", 0.2645, 0.4664, 0.7463], ["O", 0.9048, 0.4975, 0.873], ["Ba", 0.0361, 0.0384, 0.6816], ["O", 0.3792, 0.9154, 0.7989], ["Ga", 0.7169, 0.3385, 0.6667], ["O", 0.4971, 0.4978, 0.967], ["O", 0.8692, 0.2023, 0.5834], ["O", 0.8497, 0.1496, 0.7267], ["O", 0.6585, 0.8195, 0.9667], ["O", 0.8076, 0.1432, 0.9682], ["O", 0.3217, 0.6765, 0.7025], ["O", 0.6803, 0.5303, 0.8408], ["Ba", 0.4819, 0.4611, 0.8778], ["O", 0.2798, 0.3162, 0.799], ["O", 0.6946, 0.1947, 0.7741], ["Ba", 0.6942, 0.6981, 0.8014], ["O", 0.4875, 0.512, 0.5829], ["O", 0.8312, 0.5007, 0.647], ["O", 0.8302, 0.6703, 0.9657], ["O", 0.3255, 0.2965, 0.9165], ["O", 0.0481, 0.2587, 0.8601], ["O", 0.0608, 0.9461, 0.7321], ["Ba", 0.3377, 0.0459, 0.9246], ["Ga", 0.4495, 0.2883, 0.6781], ["Ga", 0.6624, 0.1689, 0.9521], ["Ga", 0.2171, 0.3768, 0.6591], ["O", 0.3401, 0.1777, 0.9679], ["O", 0.0023, 0.5101, 0.967], ["Ga", 0.727, 0.0534, 0.7563], ["O", 0.4124, 0.4335, 0.6653], ["Ga", 0.1929, 0.5763, 0.7303], ["O", 0.1412, 0.815, 0.5863], ["Ga", 0.1629, 0.6715, 0.9535], ["O", 0.4272, 0.6597, 0.7912], ["O", 0.7524, 0.891, 0.8445], ["Ba", 0.1793, 0.7381, 0.8704], ["O", 0.8173, 0.6322, 0.5836], ["O", 0.6624, 0.6148, 0.9144], ["Ba", 0.744, 0.4316, 0.7476], ["O", 0.443, 0.8468, 0.6525], ["Ga", 0.4047, 0.8053, 0.773], ["Ba", 0.1418, 0.3938, 0.9048], ["O", 0.1677, 0.3509, 0.583], ["Ba", 0.7192, 0.0632, 0.6196], ["Ba", 0.4951, 0.5564, 0.7141], ["Ga", 0.1703, 0.2018, 0.5998], ["Ba", 0.0781, 0.7595, 0.7942], ["Ba", 0.0202, 0.4974, 0.6054], ["O", 0.911, 0.2059, 0.9197], ["O", 0.8183, 0.9483, 0.7673], ["Ba", 0.9093, 0.657, 0.6893], ["O", 0.1616, 0.7994, 0.6716], ["O", 0.5391, 0.9164, 0.7464], ["Ba", 0.0893, 0.1906, 0.7537], ["O", 0.859, 0.6922, 0.7641], ["O", 0.2976, 0.6568, 0.5839], ["Ga", 0.8266, 0.2834, 0.8026], ["O", 0.6764, 0.3307, 0.9686], ["O", 0.9644, 0.2402, 0.7954], ["O", 0.3096, 0.1634, 0.6994], ["O", 0.5059, 0.9996, 0.586], ["Ba", 0.5935, 0.416, 0.6138], ["O", 0.0219, 0.0307, 0.5845], ["O", 0.1586, 0.2135, 0.6364], ["Ga", 0.8983, 0.0703, 0.9427], ["Ba", 0.0103, 0.0734, 0.8273], ["Ga", 0.3415, 0.3373, 0.9518], ["Ba", 0.4674, 0.1862, 0.8035], ["Ba", 0.6478, 0.9318, 0.689], ["O", 0.3487, 0.5975, 0.8665], ["Ba", 0.1627, 0.4504, 0.8268], ["O", 0.7584, 0.7746, 0.7122], ["O", 0.9984, 0.4804, 0.7186], ["O", 0.6251, 0.2003, 0.9185], ["Ga", 0.2716, 0.7082, 0.668], ["Ga", 0.8685, 0.8396, 0.743], ["O", 0.3249, 0.6695, 0.9668], ["Ba", 0.4681, 0.6708, 0.6178], ["O", 0.6867, 0.8436, 0.5861], ["O", 0.53, 0.2168, 0.653], ["O", 0.6999, 0.2515, 0.8319], ["O", 0.3259, 0.1807, 0.5865], ["Ba", 0.8204, 0.4836, 0.9261], ["O", 0.9147, 0.4865, 0.8092], ["O", 0.8014, 0.2319, 0.6751], ["Ba", 0.4847, 0.7864, 0.9222], ["O", 0.1673, 0.6735, 0.9177], ["O", 0.6991, 0.3295, 0.5833], ["Ga", 0.7391, 0.7394, 0.9434]]}, "structure_after_r2scan": {"lattice_angstrom": [[9.228, 5.328, 0.0], [-9.228, 5.328, 0.0], [0.0, 0.0, 49.744]], "sites_fractional": [["Si", 0.0002, 0.5025, 0.5405], ["Si", 0.1595, 0.8317, 0.5533], ["Si", 0.0018, 0.0057, 0.5506], ["Si", 0.1717, 0.3405, 0.5502], ["Si", 0.3301, 0.6665, 0.552], ["Si", 0.3349, 0.1685, 0.5523], ["Si", 0.4992, 0.5018, 0.5509], ["Si", 0.6696, 0.8339, 0.5531], ["Si", 0.5014, 0.9987, 0.553], ["Si", 0.6722, 0.3281, 0.5512], ["Si", 0.8277, 0.6603, 0.5513], ["Si", 0.8362, 0.1699, 0.5515], ["C", 0.1667, 0.671, 0.5379], ["C", 0.3316, 0.9987, 0.5405], ["C", 0.1699, 0.171, 0.5384], ["C", 0.334, 0.5035, 0.5377], ["C", 0.5002, 0.8321, 0.5398], ["C", 0.5032, 0.3331, 0.5395], ["C", 0.6666, 0.6675, 0.5385], ["C", 0.8342, 0.0021, 0.5389], ["C", 0.6669, 0.1625, 0.5381], ["C", 0.8318, 0.4985, 0.5368], ["C", 0.9962, 0.8334, 0.5394], ["C", 0.0025, 0.3356, 0.5374], ["Si", 0.168, 0.6689, 0.4994], ["Si", 0.3329, 0.0, 0.5015], ["Si", 0.1681, 0.1676, 0.5005], ["Si", 0.3341, 0.501, 0.5003], ["Si", 0.5007, 0.8329, 0.5014], ["Si", 0.5002, 0.3324, 0.5011], ["Si", 0.6667, 0.6677, 0.5008], ["Si", 0.8322, 0.9994, 0.5009], ["Si", 0.6657, 0.1646, 0.5007], ["Si", 0.8317, 0.4997, 0.499], ["Si", 0.9991, 0.8338, 0.501], ["Si", 0.0002, 0.3324, 0.4991], ["C", 0.1667, 0.5, 0.4877], ["C", 0.3333, 0.8333, 0.4877], ["C", 0.1667, 1.0, 0.4877], ["C", 0.3333, 0.3333, 0.4877], ["C", 0.5, 0.6667, 0.4877], ["C", 0.5, 0.1667, 0.4877], ["C", 0.6667, 0.5, 0.4877], ["C", 0.8333, 0.8333, 0.4877], ["C", 0.6667, 1.0, 0.4877], ["C", 0.8333, 0.3333, 0.4877], ["C", 0.0, 0.6667, 0.4877], ["C", 0.0, 0.1667, 0.4877], ["Si", 0.1667, 0.5, 0.4497], ["Si", 0.3333, 0.8333, 0.4497], ["Si", 0.1667, 1.0, 0.4497], ["Si", 0.3333, 0.3333, 0.4497], ["Si", 0.5, 0.6667, 0.4497], ["Si", 0.5, 0.1667, 0.4497], ["Si", 0.6667, 0.5, 0.4497], ["Si", 0.8333, 0.8333, 0.4497], ["Si", 0.6667, 1.0, 0.4497], ["Si", 0.8333, 0.3333, 0.4497], ["Si", 0.0, 0.6667, 0.4497], ["Si", 0.0, 0.1667, 0.4497], ["C", 0.1667, 0.6667, 0.437], ["C", 0.3333, 0.0, 0.437], ["C", 0.1667, 0.1667, 0.437], ["C", 0.3333, 0.5, 0.437], ["C", 0.5, 0.8333, 0.437], ["C", 0.5, 0.3333, 0.437], ["C", 0.6667, 0.6667, 0.437], ["C", 0.8333, 0.0, 0.437], ["C", 0.6667, 0.1667, 0.437], ["C", 0.8333, 0.5, 0.437], ["C", 0.0, 0.8333, 0.437], ["C", 0.0, 0.3333, 0.437], ["Si", 0.1667, 0.6667, 0.399], ["Si", 0.3333, 0.0, 0.399], ["Si", 0.1667, 0.1667, 0.399], ["Si", 0.3333, 0.5, 0.399], ["Si", 0.5, 0.8333, 0.399], ["Si", 0.5, 0.3333, 0.399], ["Si", 0.6667, 0.6667, 0.399], ["Si", 0.8333, 0.0, 0.399], ["Si", 0.6667, 0.1667, 0.399], ["Si", 0.8333, 0.5, 0.399], ["Si", 0.0, 0.8333, 0.399], ["Si", 0.0, 0.3333, 0.399], ["C", 1.0, 0.5, 0.3865], ["C", 0.1667, 0.8333, 0.3865], ["C", 0.0, 0.0, 0.3865], ["C", 0.1667, 0.3333, 0.3865], ["C", 0.3333, 0.6667, 0.3865], ["C", 0.3333, 0.1667, 0.3865], ["C", 0.5, 0.5, 0.3865], ["C", 0.6667, 0.8333, 0.3865], ["C", 0.5, 1.0, 0.3865], ["C", 0.6667, 0.3333, 0.3865], ["C", 0.8333, 0.6667, 0.3865], ["C", 0.8333, 0.1667, 0.3865], ["Si", 1.0, 0.5, 0.3484], ["Si", 0.1667, 0.8333, 0.3484], ["Si", 0.0, 0.0, 0.3484], ["Si", 0.1667, 0.3333, 0.3484], ["Si", 0.3333, 0.6667, 0.3484], ["Si", 0.3333, 0.1667, 0.3484], ["Si", 0.5, 0.5, 0.3484], ["Si", 0.6667, 0.8333, 0.3484], ["Si", 0.5, 1.0, 0.3484], ["Si", 0.6667, 0.3333, 0.3484], ["Si", 0.8333, 0.6667, 0.3484], ["Si", 0.8333, 0.1667, 0.3484], ["C", 0.1667, 0.6667, 0.3358], ["C", 0.3333, 0.0, 0.3358], ["C", 0.1667, 0.1667, 0.3358], ["C", 0.3333, 0.5, 0.3358], ["C", 0.5, 0.8333, 0.3358], ["C", 0.5, 0.3333, 0.3358], ["C", 0.6667, 0.6667, 0.3358], ["C", 0.8333, 0.0, 0.3358], ["C", 0.6667, 0.1667, 0.3358], ["C", 0.8333, 0.5, 0.3358], ["C", 0.0, 0.8333, 0.3358], ["C", 0.0, 0.3333, 0.3358], ["H", 0.1667, 0.6667, 0.3142], ["H", 0.3333, 0.0, 0.3142], ["H", 0.1667, 0.1667, 0.3142], ["H", 0.3333, 0.5, 0.3142], ["H", 0.5, 0.8333, 0.3142], ["H", 0.5, 0.3333, 0.3142], ["H", 0.6667, 0.6667, 0.3142], ["H", 0.8333, 0.0, 0.3142], ["H", 0.6667, 0.1667, 0.3142], ["H", 0.8333, 0.5, 0.3142], ["H", 0.0, 0.8333, 0.3142], ["H", 0.0, 0.3333, 0.3142], ["Si", 0.9965, 0.4971, 0.0001], ["Si", 0.1655, 0.8343, 0.9998], ["Si", 0.9985, 0.0009, 0.9988], ["Si", 0.1682, 0.333, 0.9989], ["Si", 0.3327, 0.6653, 0.9998], ["Si", 0.3341, 0.1668, 0.001], ["Si", 0.5016, 0.5016, 0.0007], ["Si", 0.6637, 0.8296, 1.0], ["Si", 0.496, 0.9962, 0.0], ["Si", 0.6671, 0.333, 0.0012], ["Si", 0.8316, 0.6651, 0.9991], ["Si", 0.8291, 0.1602, 0.0007], ["C", 0.1651, 0.6654, 0.0124], ["C", 0.332, 0.9989, 0.0126], ["C", 0.1657, 0.166, 0.0124], ["C", 0.3332, 0.4998, 0.0125], ["C", 0.4984, 0.8317, 0.0124], ["C", 0.5008, 0.3343, 0.0131], ["C", 0.667, 0.6662, 0.0128], ["C", 0.8312, 0.9966, 0.0127], ["C", 0.6642, 0.1637, 0.013], ["C", 0.8331, 0.5004, 0.0128], ["C", 0.9985, 0.8334, 0.0115], ["C", 0.9985, 0.3301, 0.0114], ["Si", 0.1663, 0.6664, 0.0504], ["Si", 0.333, 0.9996, 0.0506], ["Si", 0.1661, 0.1664, 0.0503], ["Si", 0.3332, 0.4999, 0.0505], ["Si", 0.4996, 0.833, 0.0504], ["Si", 0.5002, 0.3338, 0.0508], ["Si", 0.6668, 0.6665, 0.0506], ["Si", 0.833, 0.9991, 0.0505], ["Si", 0.666, 0.1657, 0.0508], ["Si", 0.8335, 0.5006, 0.0506], ["Si", 0.9996, 0.8333, 0.05], ["Si", 0.9999, 0.3326, 0.0502], ["C", 0.1667, 0.5, 0.0632], ["C", 0.3333, 0.8333, 0.0632], ["C", 0.1667, 1.0, 0.0632], ["C", 0.3333, 0.3333, 0.0632], ["C", 0.5, 0.6667, 0.0632], ["C", 0.5, 0.1667, 0.0632], ["C", 0.6667, 0.5, 0.0632], ["C", 0.8333, 0.8333, 0.0632], ["C", 0.6667, 1.0, 0.0632], ["C", 0.8333, 0.3333, 0.0632], ["C", 0.0, 0.6667, 0.0632], ["C", 0.0, 0.1667, 0.0632], ["Si", 0.1667, 0.5, 0.1012], ["Si", 0.3333, 0.8333, 0.1012], ["Si", 0.1667, 1.0, 0.1012], ["Si", 0.3333, 0.3333, 0.1012], ["Si", 0.5, 0.6667, 0.1012], ["Si", 0.5, 0.1667, 0.1012], ["Si", 0.6667, 0.5, 0.1012], ["Si", 0.8333, 0.8333, 0.1012], ["Si", 0.6667, 1.0, 0.1012], ["Si", 0.8333, 0.3333, 0.1012], ["Si", 0.0, 0.6667, 0.1012], ["Si", 0.0, 0.1667, 0.1012], ["C", 0.1667, 0.6667, 0.1139], ["C", 0.3333, 0.0, 0.1139], ["C", 0.1667, 0.1667, 0.1139], ["C", 0.3333, 0.5, 0.1139], ["C", 0.5, 0.8333, 0.1139], ["C", 0.5, 0.3333, 0.1139], ["C", 0.6667, 0.6667, 0.1139], ["C", 0.8333, 0.0, 0.1139], ["C", 0.6667, 0.1667, 0.1139], ["C", 0.8333, 0.5, 0.1139], ["C", 0.0, 0.8333, 0.1139], ["C", 0.0, 0.3333, 0.1139], ["Si", 0.1667, 0.6667, 0.1519], ["Si", 0.3333, 0.0, 0.1519], ["Si", 0.1667, 0.1667, 0.1519], ["Si", 0.3333, 0.5, 0.1519], ["Si", 0.5, 0.8333, 0.1519], ["Si", 0.5, 0.3333, 0.1519], ["Si", 0.6667, 0.6667, 0.1519], ["Si", 0.8333, 0.0, 0.1519], ["Si", 0.6667, 0.1667, 0.1519], ["Si", 0.8333, 0.5, 0.1519], ["Si", 0.0, 0.8333, 0.1519], ["Si", 0.0, 0.3333, 0.1519], ["C", 1.0, 0.5, 0.1644], ["C", 0.1667, 0.8333, 0.1644], ["C", 0.0, 0.0, 0.1644], ["C", 0.1667, 0.3333, 0.1644], ["C", 0.3333, 0.6667, 0.1644], ["C", 0.3333, 0.1667, 0.1644], ["C", 0.5, 0.5, 0.1644], ["C", 0.6667, 0.8333, 0.1644], ["C", 0.5, 1.0, 0.1644], ["C", 0.6667, 0.3333, 0.1644], ["C", 0.8333, 0.6667, 0.1644], ["C", 0.8333, 0.1667, 0.1644], ["Si", 1.0, 0.5, 0.2025], ["Si", 0.1667, 0.8333, 0.2025], ["Si", 0.0, 0.0, 0.2025], ["Si", 0.1667, 0.3333, 0.2025], ["Si", 0.3333, 0.6667, 0.2025], ["Si", 0.3333, 0.1667, 0.2025], ["Si", 0.5, 0.5, 0.2025], ["Si", 0.6667, 0.8333, 0.2025], ["Si", 0.5, 1.0, 0.2025], ["Si", 0.6667, 0.3333, 0.2025], ["Si", 0.8333, 0.6667, 0.2025], ["Si", 0.8333, 0.1667, 0.2025], ["C", 0.1667, 0.6667, 0.2151], ["C", 0.3333, 0.0, 0.2151], ["C", 0.1667, 0.1667, 0.2151], ["C", 0.3333, 0.5, 0.2151], ["C", 0.5, 0.8333, 0.2151], ["C", 0.5, 0.3333, 0.2151], ["C", 0.6667, 0.6667, 0.2151], ["C", 0.8333, 0.0, 0.2151], ["C", 0.6667, 0.1667, 0.2151], ["C", 0.8333, 0.5, 0.2151], ["C", 0.0, 0.8333, 0.2151], ["C", 0.0, 0.3333, 0.2151], ["H", 0.1667, 0.6667, 0.2367], ["H", 0.3333, 0.0, 0.2367], ["H", 0.1667, 0.1667, 0.2367], ["H", 0.3333, 0.5, 0.2367], ["H", 0.5, 0.8333, 0.2367], ["H", 0.5, 0.3333, 0.2367], ["H", 0.6667, 0.6667, 0.2367], ["H", 0.8333, 0.0, 0.2367], ["H", 0.6667, 0.1667, 0.2367], ["H", 0.8333, 0.5, 0.2367], ["H", 0.0, 0.8333, 0.2367], ["H", 0.0, 0.3333, 0.2367], ["O", 0.1995, 0.5102, 0.6464], ["O", 0.4966, 0.9993, 0.9666], ["Ba", 0.2778, 0.8987, 0.7178], ["Ga", 0.7879, 0.422, 0.8414], ["Ba", 0.9121, 0.8202, 0.6136], ["O", 0.4367, 0.92, 0.8843], ["Ga", 0.9335, 0.2666, 0.7016], ["O", 0.9926, 0.0081, 0.9661], ["Ga", 0.3725, 0.4482, 0.7768], ["Ba", 0.7238, 0.1319, 0.8805], ["Ba", 0.8132, 0.7398, 0.8772], ["Ba", 0.3253, 0.9505, 0.621], ["O", 0.7792, 0.8478, 0.9221], ["O", 0.5256, 0.428, 0.7651], ["O", 0.0368, 0.8183, 0.8419], ["O", 0.2125, 0.6819, 0.7546], ["O", 0.1063, 0.2829, 0.6898], ["Ba", 0.5012, 0.8456, 0.8393], ["O", 0.6398, 0.3705, 0.6935], ["O", 0.8056, 0.8361, 0.6592], ["O", 0.1717, 0.8329, 0.9667], ["O", 0.1857, 0.3396, 0.966], ["O", 0.2498, 0.4273, 0.7474], ["O", 0.8903, 0.446, 0.8722], ["Ba", 0.0488, 0.0245, 0.6837], ["O", 0.3714, 0.8952, 0.796], ["Ga", 0.7177, 0.3043, 0.6655], ["O", 0.5049, 0.5049, 0.9671], ["O", 0.8656, 0.1953, 0.5834], ["O", 0.8456, 0.1072, 0.7249], ["O", 0.658, 0.8181, 0.967], ["O", 0.8083, 0.1386, 0.9672], ["O", 0.3101, 0.6369, 0.7023], ["O", 0.6616, 0.4901, 0.8409], ["Ba", 0.4312, 0.4169, 0.8747], ["O", 0.2764, 0.293, 0.7997], ["O", 0.7048, 0.1772, 0.7716], ["Ba", 0.6898, 0.6811, 0.804], ["O", 0.488, 0.5022, 0.5829], ["O", 0.8286, 0.4593, 0.6442], ["O", 0.8196, 0.656, 0.9661], ["O", 0.3153, 0.2841, 0.9178], ["O", 0.1457, 0.2694, 0.8632], ["O", 0.0419, 0.9227, 0.7323], ["Ba", 0.329, 0.0364, 0.9264], ["Ga", 0.4512, 0.2559, 0.6761], ["Ga", 0.6578, 0.1606, 0.9532], ["Ga", 0.2121, 0.3521, 0.658], ["O", 0.3442, 0.1781, 0.9683], ["O", 0.999, 0.5029, 0.9668], ["Ga", 0.7141, 0.0239, 0.7541], ["O", 0.4059, 0.3971, 0.6632], ["Ga", 0.1814, 0.5379, 0.7302], ["O", 0.1387, 0.8132, 0.5857], ["Ga", 0.1602, 0.6652, 0.9542], ["O", 0.4233, 0.6365, 0.79], ["O", 0.7425, 0.8705, 0.8459], ["Ba", 0.1666, 0.712, 0.8713], ["O", 0.8144, 0.6265, 0.5831], ["O", 0.6247, 0.5663, 0.9151], ["Ba", 0.7582, 0.4298, 0.7466], ["O", 0.436, 0.8196, 0.6538], ["Ga", 0.395, 0.778, 0.7715], ["Ba", 0.1151, 0.3575, 0.9111], ["O", 0.1687, 0.346, 0.5833], ["Ba", 0.7113, 0.0491, 0.6177], ["Ba", 0.4663, 0.4959, 0.7141], ["Ga", 0.1694, 0.1929, 0.5989], ["Ba", 0.0737, 0.7264, 0.7967], ["Ba", 0.0102, 0.4756, 0.6044], ["O", 0.8877, 0.1402, 0.9164], ["O", 0.7979, 0.918, 0.7675], ["Ba", 0.8684, 0.6467, 0.6809], ["O", 0.1476, 0.7642, 0.6723], ["O", 0.5251, 0.892, 0.7444], ["Ba", 0.0677, 0.1561, 0.7594], ["O", 0.8608, 0.6788, 0.7685], ["O", 0.2997, 0.6578, 0.584], ["Ga", 0.8164, 0.2486, 0.8029], ["O", 0.6751, 0.3261, 0.9685], ["O", 0.9548, 0.2015, 0.8029], ["O", 0.3177, 0.1361, 0.6991], ["O", 0.5075, 0.0001, 0.5857], ["Ba", 0.5908, 0.4008, 0.6137], ["O", 0.0172, 0.0278, 0.5837], ["O", 0.1451, 0.1884, 0.6355], ["Ga", 0.8608, 0.0136, 0.9433], ["Ba", 0.0164, 0.0511, 0.8355], ["Ga", 0.3488, 0.3376, 0.9523], ["Ba", 0.4668, 0.183, 0.7994], ["Ba", 0.6408, 0.8825, 0.6898], ["O", 0.3507, 0.607, 0.865], ["Ba", 0.1659, 0.4332, 0.8281], ["O", 0.7236, 0.7092, 0.7176], ["O", 0.9869, 0.4374, 0.72], ["O", 0.6206, 0.1923, 0.9196], ["Ga", 0.2609, 0.6778, 0.6683], ["Ga", 0.8533, 0.8077, 0.7446], ["O", 0.325, 0.6669, 0.9665], ["Ba", 0.4595, 0.6503, 0.6171], ["O", 0.6825, 0.8387, 0.586], ["O", 0.5306, 0.1873, 0.6505], ["O", 0.6807, 0.2154, 0.8305], ["O", 0.3247, 0.1727, 0.5862], ["Ba", 0.8105, 0.4742, 0.9265], ["O", 0.9018, 0.4519, 0.8092], ["O", 0.7965, 0.1926, 0.6744], ["Ba", 0.4703, 0.7664, 0.9193], ["O", 0.1592, 0.657, 0.9183], ["O", 0.7034, 0.3277, 0.5828], ["Ga", 0.688, 0.6828, 0.9459]]}, "definitions": "The barrier for holes is the channel's valence edge less the insulator's, and that for electrons is the insulator's conduction edge less the channel's. By our own rule, the glass's valence edge passes over one filled level for every 20 anions, which in oxides usually puts it 0.2 to 0.7 eV under the highest, and with nitrogen can put it further. Its conduction edge passes over up to as many empty levels that are spread over fewer than ten atoms.", "run_times": ["r²SCAN and HSE06 on the channel's crystal (8 atoms): 8 s on 16 vCPUs (Intel Xeon).", "melt, quench and vibrations of the glass with PET-MAD, 6 runs (99 atoms): 1,330 to 1,946 s each on 4 vCPUs (AMD EPYC).", "r²SCAN relaxation of the glass in the DFT code, 6 runs (99 atoms): 360 to 731 s each on 16 vCPUs (Intel Xeon).", "levels of the glass in the DFT code, once with HSE06 and twice with dielectric-dependent PBE0, 6 runs (99 atoms): 467 to 1,939 s each on 16 vCPUs (Intel Xeon).", "melt and quench of the insulator on the channel with PET-MAD, 10 runs (279 atoms): 958 to 2,612 s each on 16 vCPUs (AMD EPYC).", "r²SCAN relaxation of the stack in the DFT code, 10 runs (375 atoms): 363 to 871 s each on 16 vCPUs (Intel Xeon)."]}